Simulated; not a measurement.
{"material": "amorphous Si₂₀Sb₈Te₇₂", "family": "chalcogenide glasses", "design": {"Ge": 0, "As": 0, "Sb": 8, "Si": 20, "Ga": 0, "chalcogens": {"Te": 100}}, "nominal_atomic_percent": {"Si": 20, "Sb": 8, "Te": 72.0}, "method": "One small cell of this glass, which a learned potential quenched from the melt. r²SCAN-D3 in the DFT code relaxed the atoms without spin, in a cell whose volume the potential had set, and HSE06 was run on the result. A gap lies between a cell's highest filled and lowest empty levels at Γ. The gap without tail states leaves about four orbitals per hundred atoms out of each band. The formation energy is from the elements' crystals, with no correction. The quench is many orders of magnitude faster than any real melt's, and the glass has no hydrogen or pores, so a deposited film may be denser or lighter. This composition may crystallise or unmix when it is really melted. In tests r²SCAN-D3 lowered the potential's resting cells by 20 to 75 meV/atom, so the potential's structures are approximate. No glass with Sb and without Ge was compared with measurements. In such selenides this potential has given Sb four Se at 2.72 Å, where measured Ge–Ga–Sb–Se glasses have three at 2.58 Å, so this network may be its artefact.", "check_against_measurements": "None of these values has been checked against measurements.", "atoms_in_the_cell": {"Sb": 6, "Si": 16, "Te": 57}, "shows_crystalline_order": false, "formation_energy_ev_per_atom": 0.022, "r2scan_gap_ev": 0.886, "r2scan_gap_without_tail_states_ev": 1.25, "hse06_gap_ev": 1.272, "hse06_gap_without_tail_states_ev": 1.635, "relaxation": {"converged": true, "steps": 27, "energy_change_ev": -2.702, "largest_force_left_ev_per_angstrom": 0.041}, "structure_from_the_learned_potential": {"cubic_cell_side_angstrom": 14.224, "positions_angstrom": {"Sb": [[5.066, 7.437, 0.399], [11.63, 6.074, 9.822], [4.721, 2.509, 8.877], [4.574, 2.817, 2.6], [12.252, 0.367, 5.1], [0.921, 4.249, 1.56]], "Si": [[12.553, 11.238, 13.532], [10.438, 11.563, 1.754], [3.386, 13.115, 2.582], [10.386, 2.327, 9.74], [8.357, 1.153, 9.882], [11.978, 8.696, 6.595], [12.296, 1.864, 8.387], [2.544, 6.207, 11.864], [0.915, 8.571, 13.88], [3.015, 8.322, 6.837], [4.174, 6.797, 8.193], [9.882, 8.892, 7.671], [6.797, 12.584, 11.801], [6.658, 9.066, 7.285], [6.48, 11.698, 0.721], [7.453, 5.147, 2.705]], "Te": [[1.539, 9.641, 8.432], [4.262, 10.896, 1.645], [11.032, 2.79, 12.103], [1.854, 14.139, 0.832], [8.991, 7.028, 1.926], [5.468, 5.145, 6.843], [12.809, 11.098, 11.034], [8.404, 10.903, 7.321], [13.112, 2.25, 1.257], [13.045, 7.321, 13.191], [8.373, 4.074, 4.797], [2.1, 4.589, 6.072], [11.406, 13.33, 0.2], [6.453, 14.003, 13.858], [4.494, 5.14, 13.038], [2.563, 8.737, 11.954], [0.736, 12.828, 10.992], [13.143, 5.828, 2.926], [5.35, 0.214, 3.393], [13.783, 10.467, 6.646], [7.007, 10.302, 12.896], [6.961, 1.123, 7.784], [10.148, 8.454, 10.129], [2.135, 7.463, 1.526], [2.412, 5.458, 9.43], [9.494, 4.451, 8.591], [11.9, 11.348, 3.841], [10.895, 9.563, 0.24], [9.473, 14.223, 5.48], [1.588, 2.776, 3.967], [11.277, 4.292, 1.594], [13.325, 0.915, 11.723], [0.086, 2.588, 9.715], [4.928, 12.531, 10.077], [9.022, 13.103, 10.716], [12.677, 13.687, 7.731], [8.861, 1.702, 3.414], [12.225, 3.016, 6.154], [7.018, 3.339, 0.999], [3.259, 12.978, 6.801], [5.634, 8.41, 9.526], [11.304, 8.625, 4.174], [8.266, 7.205, 6.585], [3.216, 2.236, 0.155], [7.881, 6.867, 13.661], [12.848, 6.473, 7.33], [0.529, 10.921, 0.509], [1.768, 12.572, 4.477], [7.1, 2.468, 11.677], [1.567, 7.177, 5.102], [4.829, 9.637, 5.653], [8.085, 11.58, 2.674], [5.239, 6.318, 3.035], [3.62, 0.602, 10.831], [0.369, 5.051, 12.596], [2.917, 1.503, 6.906], [7.551, 4.988, 10.598]]}}, "structure_relaxed_by_dft": {"cubic_cell_side_angstrom": 14.224, "positions_angstrom": {"Sb": [[5.745, 7.467, 0.29], [11.319, 6.163, 10.059], [4.554, 2.084, 8.969], [4.55, 2.692, 2.302], [12.346, 0.678, 5.19], [1.231, 4.654, 1.307]], "Si": [[12.335, 11.361, 14.065], [10.179, 11.26, 2.198], [3.355, 13.02, 2.232], [10.186, 2.554, 9.789], [8.247, 1.191, 9.719], [12.146, 8.72, 6.79], [12.112, 2.121, 8.424], [2.763, 6.611, 11.848], [1.059, 8.983, 13.85], [2.972, 8.438, 6.956], [4.202, 6.888, 8.197], [9.893, 8.993, 7.566], [6.966, 12.475, 11.769], [6.732, 9.115, 7.188], [6.486, 11.465, 0.619], [7.387, 4.927, 2.716]], "Te": [[1.617, 9.654, 8.743], [4.252, 10.698, 1.616], [10.683, 2.999, 12.189], [2.185, 13.958, 0.159], [9.333, 6.487, 2.266], [5.294, 5.234, 6.612], [12.463, 11.233, 11.537], [8.319, 11.016, 7.585], [13.858, 1.925, 1.344], [13.441, 8.224, 12.237], [7.632, 3.473, 4.76], [2.737, 4.497, 5.839], [10.976, 13.251, 0.846], [6.311, 13.777, 13.851], [4.733, 5.358, 12.872], [3.079, 9.089, 12.265], [0.488, 12.778, 11.025], [13.057, 5.827, 2.072], [5.387, 0.07, 2.942], [13.742, 10.657, 7.304], [7.496, 10.246, 12.853], [6.764, 0.905, 7.668], [9.919, 8.559, 10.055], [1.548, 7.713, 1.722], [2.502, 5.647, 9.551], [9.207, 4.663, 8.661], [11.27, 11.198, 4.498], [11.044, 9.391, 0.734], [9.647, 14.136, 5.252], [1.374, 2.564, 3.457], [11.618, 3.38, 2.091], [12.905, 1.023, 11.693], [14.048, 2.783, 9.903], [5.08, 12.065, 10.099], [9.14, 13.321, 10.78], [12.463, 13.921, 7.85], [8.654, 1.4, 3.14], [12.1, 3.307, 6.177], [7.064, 3.271, 0.868], [3.379, 13.116, 6.247], [5.914, 8.226, 9.464], [12.166, 8.529, 4.275], [8.38, 7.471, 6.177], [3.456, 2.196, 13.97], [8.4, 6.563, 13.917], [12.986, 6.577, 7.813], [0.472, 11.235, 0.75], [1.734, 12.495, 4.175], [6.779, 2.372, 11.415], [1.558, 7.183, 5.326], [4.794, 9.742, 5.705], [7.756, 11.108, 2.777], [5.344, 6.414, 2.872], [3.544, 0.008, 10.672], [0.522, 5.676, 12.627], [2.597, 1.52, 6.883], [7.055, 5.065, 10.541]]}}, "run_times": ["a learned potential's quench at 0.5 K/ps in LAMMPS, 4 melts to a run, 4 runs (400 atoms): 8,549 to 8,586 s each on 4 vCPUs (AMD EPYC).", "a learned potential's quench of 6 small cells in LAMMPS (79 atoms): 295 s on 4 vCPUs (AMD EPYC).", "r²SCAN-D3 relaxation, 6 runs (79 to 83 atoms): 109 to 739 s each on 16 vCPUs (AMD EPYC, Intel Xeon).", "r²SCAN-D3 single point, 6 runs (79 to 83 atoms): 10 to 18 s each on 16 vCPUs (AMD EPYC, Intel Xeon).", "HSE06 single point, 6 runs (79 to 83 atoms): 28 to 104 s each on 16 vCPUs (AMD EPYC, Intel Xeon)."]}